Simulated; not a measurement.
{"material": "AlN with Gd on 33.3% of the cation sites, as a (0001) film at +1% biaxial strain", "wanted": "its permittivity, stiffness and piezoelectric constants", "series": ["AlN with 16 X on cation sites, in a cell of 48 formula units, as a film at +1% strain: the element X changes", "AlN with n Gd on cation sites, in a cell of 48 formula units, as a film at +1% strain: the number n changes", "AlN with 16 Gd on cation sites, in a cell of 48 formula units, as a film: the strain changes"], "method": "Plane-wave PAW DFT in our DFT code, at 0 K, in a neutral periodic cell of 48 formula units, Al32Gd16N48, with a smooth cutoff centred at 570 eV (510 in HSE06). Structures were searched with the learned potential PET-MAD, and relaxed on the forces of r²SCAN+rVV10. The cations are in one fixed quasi-random arrangement. The film is a bulk cell with no surfaces, whose plane is held at this strain from the same composition's stress-free wurtzite phase (positive is tensile). Its height is free. The 4f shell of Gd is held in the core. Values in r²SCAN, PBEsol and LDA are each relaxed again in that functional, on its own lattice. Gaps are between the last filled and the first empty level on four k-points that include Γ, after a search for lower electronic states, and HSE06's are on the r²SCAN+rVV10 structures. Optical permittivities and Born charges are by perturbation theory, on k-points that our DFT code refines. The ions' harmonic response, the stiffness and the Berry phases are by finite differences on the k-point (¼, ¼, ¼).", "definitions": "Permittivities are relative and at fixed strain, stiffnesses are at fixed field, and piezoelectric constants are the proper ones. All are those of one domain, with no part from moving walls, hopping defects or a change of phase. Axis 3 is c, from a cation to the anion that it bonds along c, and the tensors are averaged about it. d33f = e33/C33 and e31f = e31 − e33·C13/C33 are a clamped film's, kt² = e33²/(e33² + ε₀·ε33·C33), and the sound speed is the longitudinal one at open circuit. Stiffnesses are the slopes of the stress in the strained state, and C13 is that of σ3. The effective polar frequency is that at which one vibration with all the Born charges' strength would give the ions' part of the permittivity. The shifts are means along axis 3, for a field or a strain along it, and linearity is tested only there. Coordinations are Hoppe's effective ones.", "known_errors": ["Mean errors of r²SCAN+rVV10 against measurements at room temperature, with marks that were set beforehand: undoped wurtzites' stiffness, 5% on 15 values (mark 10%); undoped wurtzites' piezoelectric constants, 17% on 6 values (mark 20%); undoped wurtzites' static permittivity, 8% on 5 values (mark 15%); AlScN's stiffness, 5% on 14 values (mark 10%) and 8% on 6 changes with doping (mark 50%); AlScN's piezoelectric constants e, 10% on 11 values (mark 20%) and 22% on 2 changes with doping (mark 50%); AlScN's piezoelectric constants d, 13% on 7 values (mark 30%); d33 in wurtzite alloys other than AlScN, 57% on 4 values (mark 30%), which misses; their gain in d33, 37% on 6 changes with doping (mark 50%); AlN alloys' coupling, 36% on 7 values (mark 30%) and 65% on 2 changes with doping (mark 50%), which misses; AlN alloys' sound speed, 6% on 5 values (mark 7%) and 20% on 3 changes with doping (mark 50%); AlN alloys' static permittivity, 19% on 8 values (mark 20%); wurtzites' optical permittivity, 12% on 11 values (mark 10%) and 37% on 5 changes with doping (mark 50%), which misses.", "For AlN and its alloys alone, the sizes were off by these amounts: static permittivity −35 to +15% (9 values); constants e −13 to +24% (14 values); constants d −22 to +28% (9 values); coupling −4 to +94% (7 values); stiffness −16 to +14% (19 values); optical permittivity −6 to −3% (3 values).", "Most alloys' measured values are films' or resonators', and laboratories differ by up to about half, so that error may not all be the method's. Strained films, GaN's piezoelectric constants and hosts other than AlN, GaN and ZnO weren't checked against measurements.", "Against denser k-meshes, in three alloys, the semilocal permittivities, stiffnesses and e33 moved by 0.2% at most, and the shears' e by under 2%.", "In 8 polar cells VASP, along our DFT code's patterns of shifts, differed on average by 12.6% in the ions' part of ε33, 1.2% in e33 and 0.3% in C33.", "In 12 nitride alloys, the standard deviation between two or three quasi-random arrangements was 0 to 8% in e33, 1 to 12% in d33f and 0 to 5% in ε33."], "phases": {"wurtzite": {"static_permittivity_33": {"r²SCAN+rVV10": 14.35, "r²SCAN": 14.48, "PBEsol": 15.14, "LDA": 14.77}, "static_permittivity_11": {"r²SCAN+rVV10": 10.97, "r²SCAN": 11.01, "PBEsol": 11.48, "LDA": 11.29}, "optical_permittivity_33": {"r²SCAN+rVV10": 5.48, "r²SCAN": 5.45, "PBEsol": 6.02, "LDA": 5.95}, "optical_permittivity_11": {"r²SCAN+rVV10": 5.44, "r²SCAN": 5.4, "PBEsol": 5.95, "LDA": 5.91}, "e33_C_per_m2": {"r²SCAN+rVV10": 1.99, "r²SCAN": 1.93, "PBEsol": 2.14, "LDA": 2.21}, "e31_C_per_m2": {"r²SCAN+rVV10": -0.73, "r²SCAN": -0.7, "PBEsol": -0.73, "LDA": -0.76}, "e15_C_per_m2": {"r²SCAN+rVV10": -0.38, "r²SCAN": -0.36, "PBEsol": -0.37, "LDA": -0.39}, "d33f_pm_per_V": {"r²SCAN+rVV10": 8.7, "r²SCAN": 8.5, "PBEsol": 10.21, "LDA": 10.04}, "e31f_C_per_m2": {"r²SCAN+rVV10": -1.72, "r²SCAN": -1.65, "PBEsol": -1.88, "LDA": -1.97}, "thickness_coupling_kt2_percent": {"r²SCAN+rVV10": 12.0, "r²SCAN": 11.4, "PBEsol": 14.0, "LDA": 14.5}, "C33_GPa": {"r²SCAN+rVV10": 229, "r²SCAN": 228, "PBEsol": 210, "LDA": 220}, "C11_GPa": {"r²SCAN+rVV10": 239, "r²SCAN": 238, "PBEsol": 229, "LDA": 240}, "C12_GPa": {"r²SCAN+rVV10": 122, "r²SCAN": 118, "PBEsol": 119, "LDA": 126}, "C13_GPa": {"r²SCAN+rVV10": 114, "r²SCAN": 112, "PBEsol": 113, "LDA": 120}, "C44_GPa": {"r²SCAN+rVV10": 74, "r²SCAN": 74, "PBEsol": 71, "LDA": 73}, "sound_speed_along_c_km_per_s": {"r²SCAN+rVV10": 6.9, "r²SCAN": 6.88, "PBEsol": 6.68, "LDA": 6.79}, "gap_eV": {"r²SCAN+rVV10": 2.86, "r²SCAN": 2.89, "PBEsol": 2.44, "LDA": 2.41, "HSE06": 3.6}, "lattice_constants_A": {"r²SCAN+rVV10": [3.383, 5.184], "r²SCAN": [3.389, 5.196], "PBEsol": [3.388, 5.165], "LDA": [3.36, 5.121]}, "what_explains_them_in_r²SCAN+rVV10": {"c_over_a": 1.532, "mean_u": 0.394, "least_and_most_buckling_of_a_column_A": [0.22, 0.75], "volume_per_cation_site_A3": 25.7, "density_g_per_cm3": 5.455, "by_element": {"Al": {"coordination": 3.9, "bond_A": 1.931, "bader_charge_e": 2.48, "born_charge_11_33_e": [2.65, 2.75], "shift_against_N_pm_per_MV_per_cm": 0.33, "shift_against_N_pm_per_percent_of_strain": 0.94}, "Gd": {"coordination": 4.1, "bond_A": 2.268, "bader_charge_e": 1.86, "born_charge_11_33_e": [3.19, 3.4], "shift_against_N_pm_per_MV_per_cm": 0.54, "shift_against_N_pm_per_percent_of_strain": 2.08}, "N": {"coordination": 3.3, "bond_A": 1.975, "bader_charge_e": -2.27, "born_charge_11_33_e": [-2.83, -2.96]}}, "mean_stress_in_the_plane_GPa": 2.5, "effective_polar_frequency_11_33_per_cm": [516, 427], "ions'_part_of_the_permittivity_33": {"linear": 8.87, "between fields of ±1 MV/cm": 8.85}, "with_the_ions_clamped": {"e33_C_per_m2": -0.54, "C33_GPa": 349}, "ions'_part_of_e33_C_per_m2": {"linear": 2.53, "between strains of ±0.5%": 2.53}}}}, "changes": {"from": "AlN with Gd on 33.3% of the cation sites, as a (0001) film at 0% biaxial strain", "the wurtzite phase's static permittivity along c": {"r²SCAN+rVV10": 0.58, "r²SCAN": 0.6, "PBEsol": 0.65, "LDA": 0.6, "methods_agree_on_the_sign": "yes"}, "the wurtzite phase's e33, in C/m²": {"r²SCAN+rVV10": 0.18, "r²SCAN": 0.18, "PBEsol": 0.21, "LDA": 0.2, "methods_agree_on_the_sign": "yes"}, "the wurtzite phase's d33 with its plane clamped, in pm/V": {"r²SCAN+rVV10": 1.1, "r²SCAN": 1.12, "PBEsol": 1.42, "LDA": 1.32, "methods_agree_on_the_sign": "yes"}, "the wurtzite phase's thickness coupling kt², in %": {"r²SCAN+rVV10": 1.8, "r²SCAN": 1.9, "PBEsol": 2.3, "LDA": 2.3, "methods_agree_on_the_sign": "yes"}, "the wurtzite phase's C33, in GPa": {"r²SCAN+rVV10": -9, "r²SCAN": -10, "PBEsol": -10, "LDA": -10, "methods_agree_on_the_sign": "yes"}}, "r²SCAN+rVV10_structure_of_the_wurtzite_phase": {"cell_A": [[10.15, 0.0, 0.0], [0.0, 11.72, 0.0], [0.0, 0.0, 10.369]], "fractional_positions": {"Al": "0.9990 0.0182 0.9974; 0.1664 0.2407 0.0003; 0.9958 0.1556 0.2477; 0.9918 0.0143 0.5044; 0.1415 0.2576 0.5022; 0.9910 0.1725 0.7508; 0.1576 0.4112 0.7513; 0.9888 0.6773 0.2676; 0.1512 0.9312 0.2628; 0.9840 0.4950 0.5171; 0.9881 0.6717 0.7433; 0.1540 0.9231 0.7539; 0.3299 0.1686 0.2680; 0.5111 0.4040 0.2648; 0.5182 0.2477 0.4874; 0.3400 0.4932 0.0105; 0.5045 0.7424 0.9953; 0.5215 0.9210 0.2641; 0.5232 0.7507 0.5090; 0.5142 0.9056 0.7422; 0.8301 0.2437 0.9896; 0.6769 0.1554 0.2666; 0.6824 0.9953 0.5036; 0.8330 0.2478 0.5091; 0.6771 0.1607 0.7375; 0.8281 0.4108 0.7445; 0.6526 0.4952 0.9941; 0.8430 0.9231 0.2658; 0.6825 0.5020 0.5112; 0.8279 0.7505 0.5119; 0.6757 0.6673 0.7466; 0.8437 0.9261 0.7405", "Gd": "0.1541 0.4075 0.2335; 0.9883 0.4928 0.9736; 0.1462 0.7593 0.0060; 0.1519 0.7608 0.4934; 0.3391 0.9922 0.0063; 0.5081 0.2563 0.0159; 0.3446 0.0007 0.4840; 0.3254 0.1634 0.7313; 0.5098 0.4121 0.7363; 0.3434 0.6770 0.2380; 0.3301 0.4896 0.4837; 0.3361 0.6738 0.7514; 0.6733 0.0005 0.9958; 0.8300 0.4064 0.2522; 0.8206 0.7619 0.9889; 0.6744 0.6661 0.2489", "N": "0.9966 0.0023 0.1891; 0.1638 0.2171 0.1864; 0.9883 0.1708 0.4374; 0.1261 0.4115 0.4487; 0.0010 0.0133 0.6882; 0.1329 0.2609 0.6862; 0.9991 0.1775 0.9385; 0.1874 0.4018 0.9540; 0.9870 0.5335 0.1875; 0.1459 0.7684 0.2361; 0.9690 0.6520 0.4535; 0.1405 0.9452 0.4395; 0.9945 0.4989 0.7102; 0.1400 0.7639 0.7158; 0.9857 0.6689 0.9195; 0.1457 0.9399 0.9353; 0.3424 0.0014 0.2385; 0.5066 0.2382 0.2381; 0.3235 0.2004 0.4534; 0.5359 0.4094 0.4504; 0.3346 0.9678 0.7069; 0.5242 0.2293 0.6706; 0.3245 0.1726 0.9467; 0.4924 0.4321 0.9471; 0.3546 0.4789 0.2085; 0.5156 0.7825 0.1729; 0.3583 0.6835 0.4633; 0.5394 0.9028 0.4440; 0.3081 0.4882 0.6969; 0.5316 0.7530 0.6873; 0.3402 0.6567 0.9841; 0.5098 0.8869 0.9200; 0.6779 0.0007 0.2192; 0.8321 0.2219 0.1780; 0.6803 0.1596 0.4492; 0.8310 0.4103 0.4717; 0.6756 0.9977 0.6915; 0.8330 0.2478 0.6920; 0.6802 0.1735 0.9185; 0.7974 0.3998 0.9335; 0.6464 0.4816 0.1778; 0.8529 0.7717 0.2075; 0.6748 0.6626 0.4634; 0.8429 0.9173 0.4543; 0.6934 0.5135 0.6905; 0.8326 0.7583 0.6990; 0.6462 0.6495 0.9346; 0.8599 0.9391 0.9206"}}, "run_times": ["one phase's search with PET-MAD, and its r²SCAN+rVV10 relaxations in our DFT code (96 atoms): 196 s on 4 vCPUs (AMD EPYC).", "one phase's search with PET-MAD, and its r²SCAN+rVV10 relaxations in our DFT code (96 atoms): 197 s on 8 vCPUs (AMD EPYC).", "one phase's r²SCAN+rVV10 relaxations in our DFT code as a clamped film, with starts and steps from PET-MAD (96 atoms): 119 s on 8 vCPUs (AMD EPYC).", "r²SCAN+rVV10 relaxations and responses to fields and strains, for 1 phase, in our DFT code (96 atoms): 783 s on 16 vCPUs (AMD EPYC).", "the phases relaxed again in r²SCAN, in our DFT code, with steps from PET-MAD (96 atoms): 72 s on 8 vCPUs (AMD EPYC).", "r²SCAN relaxations and responses to fields and strains, for 1 phase, in our DFT code (96 atoms): 370 s on 16 vCPUs (AMD EPYC).", "the phases relaxed again in PBEsol, in our DFT code, with steps from PET-MAD (96 atoms): 60 s on 8 vCPUs (AMD EPYC).", "PBEsol relaxations and responses to fields and strains, for 1 phase, in our DFT code (96 atoms): 322 s on 16 vCPUs (AMD EPYC).", "the phases relaxed again in LDA, in our DFT code, with steps from PET-MAD (96 atoms): 79 s on 8 vCPUs (AMD EPYC).", "LDA relaxations and responses to fields and strains, for 1 phase, in our DFT code (96 atoms): 286 s on 16 vCPUs (AMD EPYC).", "HSE06 single points in our DFT code, with a search for lower electronic states (96 atoms): 10 s on one H200."]}